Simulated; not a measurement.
{"formula": "AgIn", "space_group": "P2_1/m", "property": "orbital make-up of the electronic states", "method": {"name": "r²SCAN, with Löwdin's projections of the states", "program": "our DFT code", "known_error": "In our tests on 61 crystals, our DFT code and VASP agreed within 0.05 eV on a centre and 1 point on a share nine times in ten, but another choice of orbitals often changes a share by 10 to 60% of itself, and typically moves a centre by 0.1 eV, or by 0.3 for an early metal's d and 0.7 for a metal's p."}, "notes": ["Our DFT code projects the states on free atoms' orbitals, made orthogonal by Löwdin's method, and our own script averages over energy, so counts and shares are approximate.", "A shell's centre is the mean energy of the middle 80% of its filled states, over all its element's atoms, and its marks are the means around their 10% and 90% points. Its count includes its share of the bonds, so a formally empty shell has one too.", "Energies are from the Fermi level, and states are counted down to −12 eV, or −17 for In 5s and In 5p. A shell may have gaps between its marks, so its centre is a mean and needn't be a level. Weight in a distant band can pull a mark far out, and the centre too.", "Densities of states are of both spins, and are converged to about 5%, except beside narrow peaks and in dips. Those at the Fermi level are averaged over about 0.1 eV, so beside a steep edge they take in its tail.", "The rest of the states lies in shells that aren't named, such as most elements' outer s, or in no orbital, as between the atoms. Most metals' empty p shells aren't projected on, so their neighbours' counts and shares take in part of that weight.", "These states are calculated without spin–orbit coupling, which would split In 5p."], "structure": {"cell": {"a": 3.407, "b": 4.583, "c": 5.513, "beta": 103.31}, "sites": [["Ag", "2e", 0.0821, 0.25, 0.1567], ["In", "2e", 0.3824, 0.25, 0.6876]], "relaxed_in": "r²SCAN", "starting_structure": "a calculated one from the Alexandria database"}, "values": {"filled_shells": {"Ag 4d": {"electrons_per_atom": 9.8, "centre_eV": -5.27, "lower_mark_eV": -6.2, "upper_mark_eV": -4.3}, "In 5s": {"electrons_per_atom": 1.4, "centre_eV": -5.23, "lower_mark_eV": -8.3, "upper_mark_eV": -1.1}, "In 5p": {"electrons_per_atom": 2.1, "centre_eV": -3.41, "lower_mark_eV": -7.2, "upper_mark_eV": -0.6}}, "states_at_the_fermi_level_per_eV_per_atom": 0.27, "mean_states_per_eV_per_atom_in_ranges_from_the_fermi_level": {"−1.5 to 0 eV": 0.33, "−0.3 to 0 eV": 0.28, "0 to 0.3 eV": 0.27, "0 to 1.5 eV": 0.32}, "shares_at_the_fermi_level_percent": {"In 5p": 59, "In 5s": 20, "Ag 4d": 7, "the rest": 14}, "states_at_the_fermi_level_per_eV_per_atom_of_its_element": {"Ag 4d": 0.041, "In 5s": 0.11, "In 5p": 0.32}}, "ground_state": {"method": "r²SCAN", "program": "our DFT code", "energy_above_hull_meV_per_atom": 41, "magnetic_order": "none"}, "notes_on_the_results": {"notes": ["Within 1.5 eV of the Fermi level the density of states, per eV and atom and averaged over about 0.1 eV, is highest (0.38) at +1.35 eV. Within 1.5 eV of the Fermi level it is lowest (0.27) at −0.05 eV.", "The remaining notes are on the crystal's structure and ground state.", "Another structure of this formula, one from Alexandria in space group Pnma, lies 6 meV per atom below the crystal."]}, "run_times": {"this_property": ["Our DFT code, r²SCAN single point with density of states (4 atoms, 616 k-points, 3,360-point k-mesh for the density of states): 16 s on 16 vCPUs (AMD EPYC)."]}}